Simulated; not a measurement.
{"formula": "Cu6CoSnS8", "space_group": "F-43m", "property": "Bader charges", "method": {"name": "r²SCAN, with Bader's analysis of the density", "program": "our DFT code", "known_error": "In our tests on over 100 crystals, our DFT code's and VASP's mean charges of an element differed by 0.01 e in the median, and by about 0.3 e at most, in perchlorates, where our DFT code's match a calculation with all the electrons."}, "notes": ["A Bader charge is not an oxidation state: in a salt it's usually smaller, and in an alloy it also counts how the atoms share the space.", "Our own script averages the atoms' charges, and gives any maximum of the density on a bond between two like atoms of a non-metal or metalloid to those atoms.", "Electrons between the atoms, as in an electride, count as an atom's unless the density has a maximum there.", "The values leave out spin–orbit coupling.", "The remaining notes are on the crystal's structure and ground state.", "Without a U, r²SCAN can turn an insulating sulfide or selenide with moments into a metal, as r²SCAN did GaV₄S₈ in our tests, though most such metals had no gap in HSE06 either.", "r²SCAN can give a metal moments that are too large, or that the real one lacks, and can choose the wrong order."], "structure": {"cell": {"a": 10.523}, "sites": [["Cu", "24f", 0.2425, 0, 0], ["Co", "4c", 0.25, 0.25, 0.25], ["Sn", "4d", 0.75, 0.75, 0.75], ["S", "16e", 0.1277, 0.1277, 0.1277], ["S", "16e", 0.6178, 0.6178, 0.6178]], "relaxed_in": "r²SCAN", "starting_structure": "a calculated one, made by putting other elements into a structure from the Materials Project or the Crystallography Open Database and relaxing it with the learned potential PET-OMat"}, "values": {"mean_charges_e": {"Cu": 0.62, "Co": 0.9, "Sn": 1.56, "S": -0.77}, "mean_basin_volumes_Å3": {"Cu": 13.1, "Co": 12.3, "Sn": 17.5, "S": 22.9}}, "ground_state": {"method": "r²SCAN", "program": "our DFT code", "energy_above_hull_meV_per_atom": 29, "magnetic_order": "ferromagnetic"}, "run_times": {"this_property": ["Our DFT code, r²SCAN single point with Bader charges (16 atoms, 1,024 k-points, spin-polarised): 81 s on 16 vCPUs (AMD EPYC)."]}}